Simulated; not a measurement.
{"formula": "HfZn2", "space_group": "Fd-3m", "property": "relaxed structure and ground state", "method": {"name": "revPBE+D3", "program": "dft", "in_general": "The crystal is relaxed with density functional theory in a plane-wave PAW code, using revPBE+D3, with spin. That is revPBE, a GGA functional, with the D3(BJ) correction for dispersion forces. DFT starts from a learned potential's guess (PET-MAD or PET-OMat) where that lies near the starting structure, and from the starting structure too where the guess goes far. A few collinear magnetic orders are tried wherever a moment survives, and the relaxation keeps the starting symmetry unless such an order lowers it. All this is at 0 K, for perfectly ordered crystals, without zero-point energy, spin–orbit coupling or a Hubbard U."}, "structure": {"origin_choice": 2, "cell": {"a": 7.22}, "sites": [["Hf", "8a", 0.125, 0.125, 0.125], ["Zn", "16d", 0.5, 0.5, 0.5]], "relaxed_in": "revPBE+D3", "starting_structure": "a measured one from the Crystallography Open Database", "before_relaxation": {"space_group": "Fd-3m", "origin_choice": 2, "cell": {"a": 7.32}, "sites": [["Hf", "8a", 0.125, 0.125, 0.125], ["Zn", "16d", 0.5, 0.5, 0.5]]}}, "values": {"volume_Å3_per_atom": 15.68, "density_g_per_cm3": 10.92, "formation_energy_eV_per_atom": -0.246, "band_gap_eV": 0.0, "magnetic_order": "ferromagnetic", "net_spin_moment_μB_per_formula_unit": 0.8, "largest_atomic_spin_moment_μB": 0.45}, "measured": ["Measured at an unlisted temperature: a = 7.320 Å (Zeitschrift für Naturforschung B 36, 1547, 1981; COD 7221109). The relaxed volume is 4.0% smaller."], "notes_on_the_results": {"notes": ["Relaxed HfZn₂: space group Fd-3m, 6 atoms in the primitive cell, 15.68 Å³ per atom, 10.92 g/cm³", "Neighbours: Hf has 12 Zn at 2.99 Å and 4 Hf at 3.13 Å. Zn has 6 Zn at 2.55 Å and 6 Hf at 2.99 Å [icosahedron].", "Formation energy: −0.246 eV per atom, from hcp Hf (space group P6_3/mmc) and hcp Zn (space group P6_3/mmc).", "Magnetism: ferromagnetic, with a net moment of 0.80 μB per formula unit (μ₀M = 0.199 T). The moments within atomic spheres, whose radii are about 0.4 of each atom's shortest bond and so grow with it, are Hf 0.45 μB.", "This is the lowest state found from seven collinear starts. On the structure relaxed from parallel spins, rougher runs with fewer k-points give the states these energies in meV per Hf, by the share of Hf–Hf pairs that are opposed: parallel, 0; 1/4 at 3.13 Å and 7/12 at 5.99 Å (0.3 μB on Hf), +17.1; 1/4 at 3.13 Å and 3/4 at 5.99 Å (0.3 μB on Hf), +18.5; half at 3.13 Å and half at 5.99 Å (0.2 μB on Hf), +29. With each relaxed and with the full k-points, the best other state of short period lies 16.6 meV per Hf higher. An order that turns over less often, as with two layers up and two down, or unevenly, as with one spin in four, lies closer to parallel spins, at +13.5 meV per Hf with the full k-points, but isn't counted as the best other state. The list leaves out the state without moments, which lies at +38.", "Band gap (revPBE+D3): none, so it is a metal. The density of states at the Fermi level, averaged over about 0.1 eV, is 0.69 per eV per atom. Its spin polarisation is 42%, in favour of the minority spin."]}, "run_times": {"this_calculation": ["revPBE+D3 single point, 11 runs: from 2 s (6 atoms, 7×7×7 k-mesh, light settings) to 2.1 min (12 atoms, 216 k-points, spin-polarised, light settings) on 4 vCPUs (Intel Xeon), summing to 6.5 min.", "revPBE+D3 single point, 3 runs (spin-polarised): from 16 s (24 atoms, 108 k-points, light settings) to 72 s (24 atoms, 256 k-points) on 16 vCPUs (AMD EPYC), summing to 1.8 min.", "revPBE+D3 relaxation (6 atoms, 432 k-points, spin-polarised, 4 steps): 29 s on 4 vCPUs (Intel Xeon).", "revPBE+D3 relaxation, 2 runs (spin-polarised, 6 steps): 29 s (12 atoms, 242 k-points) and 2.7 min (24 atoms, 108 k-points) on 16 vCPUs (AMD EPYC).", "revPBE+D3 single point with band energies (6 atoms, 1,024 k-points, bands at 96 k-points, spin-polarised): 14 s on 4 vCPUs (AMD EPYC).", "s-dftd3, D3 dispersion energies at several volumes (6 atoms): 1 s on 4 vCPUs (Intel Xeon).", "Together these used 1.8 vCPU-hours."]}}